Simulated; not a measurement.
{"formula": "SrPbO3", "space_group": "Pnma", "property": "the gap, split-off energies, and Rashba and valley splittings of an insulator", "method": {"name": "a study of the band edges with spin–orbit coupling, starting from the crystal as relaxed in r²SCAN", "program": "dft", "settings": {"functional": "r2SCAN"}, "run_in": "r²SCAN with spin–orbit coupling", "as_run": ["The DFT code calculated the crystal again in r²SCAN with spin–orbit coupling, self-consistently and with no atom moved."], "in_general": "The DFT code finds the band edges self-consistently with spin–orbit coupling, on the ground state's structure. A Rashba or other linear coefficient is half the slope at which the spins' branches part, from where time reversal joins them. In r²SCAN, split-off energies lie typically 5% under the measurements in Carrier and Wei (arXiv:cond-mat/0403409). One giant Rashba splitting matches Sakano's photoemission (arXiv:1205.3005). The gaps are too narrow. The DFT code gives the levels and spins. Our own scripts take their differences and slopes, and take the crystal field out of a split-off energy by Hopfield's model."}, "notes": ["The DFT code calculated the crystal again in r²SCAN with spin–orbit coupling, self-consistently and with no atom moved.", "The crystal has an inversion, which with time reversal keeps every level twofold, so no band's spins are split."], "structure": {"cell": {"a": 6.013, "b": 8.355, "c": 5.876}, "sites": [["Sr", "4c", 0.0491, 0.25, 0.4875], ["Pb", "4a", 0, 0, 0], ["O", "4c", 0.4639, 0.25, 0.597], ["O", "8d", 0.2045, 0.5511, 0.7016]], "relaxed_in": "r²SCAN", "starting_structure": "a measured one from the Crystallography Open Database"}, "values": {"band_gap_with_spin–orbit_coupling_in_r²SCAN_in_eV": 0.99, "split-off_energy_of_the_valence_edge_in_r²SCAN_in_eV": null, "spin_splitting_at_the_valence_edge_in_r²SCAN_in_meV": 0, "linear_coefficient_of_the_valence_edge's_spin_splitting_in_r²SCAN_in_eV_Å": 0, "share_of_Rashba's_pattern_in_the_valence_edge's_spins_in_r²SCAN_in_%": 0, "share_of_the_valence_edge's_spins_on_one_axis_in_r²SCAN_in_%": null, "overall_share_of_the_valence_edge's_spins_on_one_axis_in_r²SCAN_in_%": null, "split-off_energy_of_the_conduction_edge_in_r²SCAN_in_eV": null, "spin_splitting_at_the_conduction_edge_in_r²SCAN_in_meV": 0, "linear_coefficient_of_the_conduction_edge's_spin_splitting_in_r²SCAN_in_eV_Å": 0, "share_of_Rashba's_pattern_in_the_conduction_edge's_spins_in_r²SCAN_in_%": 0, "share_of_the_conduction_edge's_spins_on_one_axis_in_r²SCAN_in_%": null, "overall_share_of_the_conduction_edge's_spins_on_one_axis_in_r²SCAN_in_%": null, "valley_splitting_of_the_valence_edge_in_r²SCAN_in_meV": 0}, "notes_on_the_results": {"notes": ["Band gap with the coupling: 0.99 eV, direct, at Γ, against 1.00 eV without it.", "Without the coupling, neither edge is a threefold level that lies clear of the other bands, so no split-off energy is given."]}, "run_times": {"this_calculation": ["r²SCAN+SOC single point with band energies (20 atoms, 36 k-points, with a search for the band edges over many further k-points): 31 s on 16 vCPUs (Intel Xeon)."]}}